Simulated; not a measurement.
{"formula": "InAl3As4", "space_group": "P-43m", "property": "a dopant's or impurity's charge states, levels and formation energy", "of": {"defect": "Ge on In's site"}, "series": ["Guests on In's site in InAl3As4 (P-43m)", "Ge on In's site in different crystals"], "results": {"r²SCAN": {"method": {"name": "r²SCAN supercell at one k-point, searched from several starting structures in PBEsol, corrected for its size, and set against HSE06's band edges", "program": "VASP 6.6.1 for the supercells and the alignment of the band edges, and our DFT code for the host's permittivities, gap in HSE06 and competing phases, with our own scripts for the search, the relaxations and the size correction", "known_error": "As it's run here, 16 levels of single donors were 0.12 eV from measured ones on average, or 39% of their mean depth. It gave no value for 4 more, which may be the harder ones. The tests of the method as it's run here weren't blind: the calculation, and our rules for which values count, were refined after results on those cases had been seen, though nothing was fitted to them. With earlier builds and no larger supercell, a blind test missed our pass mark on 20 donors, whose depths were 0.15 eV from measured ones on average (75% of the mean depth). Formation energies were checked only for 8 interstitial 3d metals in Si, and were 0.43 eV (16%) from measured ones on average, and mostly too low.", "formation_energies": "They are VASP's, all shifted by under 0.01 eV, which is our DFT code's difference from it on single points at a charge of +1, each with its own elements. That is because VASP's PAW files here are lighter."}, "values": {"host_band_gap_in_HSE06_eV": 2.15, "stable_charges": [1, 0], "further_charges_may_be_stable": true, "transition_levels": [{"charges": "+1/0", "above_valence_band_eV": null, "below_conduction_band_eV": null}], "formation_energy_with_fermi_level_at_valence_band_top_eV": {"+1": -0.78, "0": null, "-1": 3.12}, "formation_energy_with_fermi_level_in_mid_gap_eV": 0.29, "growth_for_these_energies": {"favours_the_defect": "most", "chemical_potentials_from_elements_at_0_K_eV": {"Ge": 0.0, "In": -0.66}, "in_equilibrium_with": ["the phases into which the crystal would decompose, in its place", "solid GeAs from the Materials Project", "solid InAs from the Materials Project"]}, "unpaired_electrons": {"+1": 0, "0": 1}}, "bader_charges": {"method": "Bader's partition of r²SCAN's density in our DFT code, on VASP's structures and spins, in units of e. They are usually much smaller than formal charges.", "by_the_cell's_charge": {"+1": {"guest": 0.55, "atom_that_it_replaces": 0.83, "nearest_neighbours": [{"element": "As", "count": 4, "mean_charge": -1.54, "in_the_perfect_crystal": -1.78}]}}}, "second_code": {"method": "Our DFT code repeated the stable states in r²SCAN as single points on VASP's structures and spins, with its own PAW files and its own energies of the elements. It then searched each for a lower electronic state, with the spin free and the atoms held. The structures, the band edges, any change in a larger supercell and any hydrogen-like estimate are taken from the first calculation, so those aren't checked. For a localised carrier only the closed shell at its structure was repeated, since its energy is taken from that.", "formation_energy_from_the_elements_in_mid_gap": {"VASP_eV": 0.96, "dft_eV": 0.95, "difference_as_percent": -0.4}, "search_by_charge": {"+1": "It found no state more than 0.05 eV lower."}}}, "HSE06": {"method": {"name": "HSE06 supercell at one k-point, with the atoms relaxed from where r²SCAN left them after a search in PBEsol, and corrected for its size", "program": "Our DFT code, after the semilocal runs in VASP 6.6.1, with our own scripts for the search, the relaxations and the size correction", "known_error": "As it's run here, 19 levels of single donors were 0.10 eV from measured ones on average, or 32% of their mean depth. It gave no value for 1 more, which may be the harder ones. The tests of the method as it's run here weren't blind: the calculation, and our rules for which values count, were refined after results on those cases had been seen, though nothing was fitted to them. With an earlier build of VASP, no larger supercell and the atoms held, a blind test missed our pass mark on 20 donors, whose depths were 0.13 eV from measured ones on average (59% of the mean depth)."}, "values": {"host_band_gap_eV": 2.15, "stable_charges": [1, 0, -1], "further_charges_may_be_stable": true, "transition_levels": [{"charges": "+1/0", "above_valence_band_eV": 1.83, "below_conduction_band_eV": 0.32}, {"charges": "0/-1", "above_valence_band_eV": 2.06, "below_conduction_band_eV": 0.09}], "capture_of_a_carrier": {"charge_before": 0, "captures": "hole", "zero_phonon_line_eV": 1.83, "relaxation_energy_eV": 0.18, "mean_phonon_energy_meV": 30, "huang_rhys_factor": 6.0, "classical_barrier_to_nonradiative_capture_eV": 3.73, "emission_peak_if_radiative_eV": 1.65, "emission_width_at_300_K_eV": 0.24}}}, "DD-RSH-CAM": {"method": {"name": "DD-RSH-CAM supercell at one k-point, with the atoms relaxed from where r²SCAN left them after a search in PBEsol, and corrected for its size", "program": "Our DFT code, after the semilocal runs in VASP 6.6.1, with our own scripts for the search, the relaxations and the size correction", "known_error": "As it's run here, 20 levels of single donors were 0.15 eV from measured ones on average, or 50% of their mean depth, and mostly too deep. The tests of the method as it's run here weren't blind: the calculation, and our rules for which values count, were refined after results on those cases had been seen, though nothing was fitted to them. With an earlier build of VASP, no larger supercell and the atoms held, a blind test missed our pass mark on 17 donors, whose depths were 0.19 eV from measured ones on average (79% of the mean depth)."}, "values": {"host_band_gap_eV": 2.26, "stable_charges": [1, 0, -1], "further_charges_may_be_stable": true, "transition_levels": [{"charges": "+1/0", "above_valence_band_eV": 1.92, "below_conduction_band_eV": 0.34}, {"charges": "0/-1", "above_valence_band_eV": 2.15, "below_conduction_band_eV": 0.11}]}}}, "formation_energy_from_the_elements_in_mid_gap": {"about": "The guest comes from its element at 0 K, and any atom that it replaces returns to its own, so no compound limits their chemical potentials. The Fermi level is in the middle of HSE06's gap, and each method has its own lowest charge there. The elements have r²SCAN's structures and magnetic orders in each method, but for weak moments and moves worth under 0.05 eV, and any change that r²SCAN found in a larger supercell is added in each. Unless it's noted otherwise, the r²SCAN and rev-vdW-DF2 values are VASP's, shifted by our DFT code's difference from it on single points in r²SCAN. The HSE06 value comes from the same code and supercells as its levels, with no dispersion forces. The rev-vdW-DF2 value comes from single points in VASP on r²SCAN's structures and spins, at each charge within 0.5 eV of the lowest in r²SCAN. HSE06's and rev-vdW-DF2's formation energies haven't been checked against measurements.", "r²SCAN": {"program": "VASP, shifted towards our DFT code", "charge": 1, "energy_eV": 0.95}, "HSE06": {"program": "our DFT code", "charge": 1, "energy_eV": 0.84, "by_charge_with_fermi_level_at_valence_band_top_eV": {"+1": -0.24, "0": 1.59, "−1": 3.66}}, "rev-vdW-DF2": {"program": "VASP, shifted towards our DFT code", "charge": 1, "energy_eV": 0.56}, "agreement": {"on_the_sign": "they agree", "spread_eV": 0.39, "spread_as_percent_of_the_mean_size": 50}}, "explaining_quantities": {"about": "These are for the first supercell, and the charges that came out stable, except those whose energy is only an estimate. Each functional relaxes from the last one's structure, and stops once it's predicted to gain under 8 meV more (16 in r²SCAN, after its first step), so distances may be a few hundredths of an Å off its own minimum, or still the last one's. One k-point can split bonds that should be equal, by as much as 6% for a soft centre in a narrow gap, and so a splitting of that size doesn't show a real distortion. A guest's move off its site may be false too. Orbitals are Kohn–Sham ones at the supercell's one k-point, which misses the band edges, and count from that functional's own valence-band top with no correction for the cell's charge, so they aren't transition levels. The nearest atoms needn't all be bonded.", "host_band_edges_on_r²SCAN's_structure_with_the_mean_potentials_aligned": {"r²SCAN": {"valence_band_top_eV": 0.0, "conduction_band_bottom_eV": 1.87}, "HSE06": {"valence_band_top_eV": -0.21, "conduction_band_bottom_eV": 1.94}}, "host_static_permittivity_in_r²SCAN_principal_values": [11.2, 11.2, 11.2], "r²SCAN": {"moments_and_shares": "within VASP's atomic spheres", "nearest_atoms_of_the_replaced_atom_Å": {"As": [2.61, 2.61, 2.61, 2.61]}, "by_charge": {"+1": {"no_atom_moved_in_this_functional": true, "nearest_atoms_Å": {"As": [2.46, 2.46, 2.47, 2.47]}, "guest_off_its_site_Å": 0.01, "largest_move_of_a_host_atom_Å": 0.15, "the_cell's_moment_μB": 0, "highest_filled_orbital": {"eV": -0.49, "percent_on_the_guest": 0}, "lowest_empty_orbital": {"eV": 1.77, "percent_on_the_guest": 27}}, "0": {"is_settled": false, "nearest_atoms_Å": {"As": [2.54, 2.54, 2.55, 2.55]}, "guest_off_its_site_Å": 0.0, "largest_move_of_a_host_atom_Å": 0.07, "percent_of_the_trapped_carrier_on_the_guest": 28}}}, "HSE06": {"moments_and_shares": "Hirshfeld's and Voronoi's, in our DFT code", "nearest_atoms_of_the_replaced_atom_Å": {"As": [2.6, 2.6, 2.6, 2.6]}, "by_charge": {"+1": {"no_atom_moved_in_this_functional": true, "nearest_atoms_Å": {"As": [2.46, 2.46, 2.46, 2.46]}, "guest_off_its_site_Å": 0.01, "largest_move_of_a_host_atom_Å": 0.15, "the_cell's_moment_μB": 0, "highest_filled_orbital": {"eV": -0.54, "percent_on_the_guest": 0}, "lowest_empty_orbital": {"eV": 2.17, "percent_on_the_guest": 12}}, "0": {"nearest_atoms_Å": {"As": [2.53, 2.53, 2.54, 2.54]}, "guest_off_its_site_Å": 0.01, "largest_move_of_a_host_atom_Å": 0.07, "the_cell's_moment_μB": 1, "moment_on_the_guest_μB": 0.14, "highest_filled_orbital": {"eV": 1.71, "percent_on_the_guest": 14}, "lowest_empty_orbital": {"eV": 2.21, "percent_on_the_guest": 12}}, "-1": {"nearest_atoms_Å": {"As": [2.49, 2.49, 2.49], "Al": [3.0, 3.01, 3.02]}, "guest_off_its_site_Å": 1.42, "largest_move_of_a_host_atom_Å": 0.33, "the_cell's_moment_μB": 0, "highest_filled_orbital": {"eV": 0.51, "percent_on_the_guest": 26}, "lowest_empty_orbital": {"eV": 2.51, "percent_on_the_guest": 7}}}}, "DD-RSH-CAM": {"moments_and_shares": "Hirshfeld's and Voronoi's, in our DFT code", "nearest_atoms_of_the_replaced_atom_Å": {"As": [2.61, 2.61, 2.61, 2.61]}, "by_charge": {"+1": {"no_atom_moved_in_this_functional": true, "nearest_atoms_Å": {"As": [2.46, 2.46, 2.47, 2.47]}, "guest_off_its_site_Å": 0.01, "largest_move_of_a_host_atom_Å": 0.15, "the_cell's_moment_μB": 0, "highest_filled_orbital": {"eV": -0.53, "percent_on_the_guest": 0}, "lowest_empty_orbital": {"eV": 2.3, "percent_on_the_guest": 11}}, "0": {"nearest_atoms_Å": {"As": [2.53, 2.53, 2.53, 2.53]}, "guest_off_its_site_Å": 0.0, "largest_move_of_a_host_atom_Å": 0.08, "the_cell's_moment_μB": 1, "moment_on_the_guest_μB": 0.14, "highest_filled_orbital": {"eV": 1.72, "percent_on_the_guest": 14}, "lowest_empty_orbital": {"eV": 2.34, "percent_on_the_guest": 11}}, "-1": {"nearest_atoms_Å": {"As": [2.49, 2.49, 2.49], "Al": [3.0, 3.01, 3.02]}, "guest_off_its_site_Å": 1.42, "largest_move_of_a_host_atom_Å": 0.35, "the_cell's_moment_μB": 0, "highest_filled_orbital": {"eV": 0.53, "percent_on_the_guest": 26}, "lowest_empty_orbital": {"eV": 2.61, "percent_on_the_guest": 6}}}}}, "structure": {"host": {"relaxed_in": "r²SCAN", "relaxed_by": "our DFT code", "cell": {"a": 5.781}, "sites": [["In", "1a", 0, 0, 0], ["Al", "3c", 0, 0.5, 0.5], ["As", "4e", 0.2605, 0.2605, 0.2605]], "starting_structure": "an ordered model of a disordered alloy, made by putting other elements into a structure from the Materials Project or the Crystallography Open Database and relaxing it with the learned potential PET-OMat"}, "defect_in_r²SCAN": {"supercell_vectors_Å": [[-5.781, -5.781, 5.781], [-5.781, 5.781, 5.781], [-5.781, 0.0, -11.561]], "the_16_nearest_atoms_from_the_guest_by_charge_Å": {"+1": [["As", 1.43, 1.42, 1.42], ["As", -1.43, -1.42, 1.42], ["As", -1.43, 1.42, -1.42], ["As", 1.43, -1.42, -1.43], ["Al", 0.04, -2.87, 2.86], ["Al", -0.04, -2.87, -2.87], ["Al", -0.03, 2.86, 2.88], ["Al", 0.03, 2.86, -2.88], ["Al", -2.87, -2.87, -0.04], ["Al", -2.88, 2.87, 0.04], ["Al", 2.88, -2.87, 0.04], ["Al", 2.88, -0.04, 2.87], ["Al", 2.88, 2.86, -0.04], ["Al", -2.88, -0.04, -2.87], ["Al", -2.87, 0.04, 2.89], ["Al", 2.88, 0.03, -2.89]], "0, not settled": [["As", -1.47, -1.46, 1.47], ["As", -1.47, 1.47, -1.46], ["As", 1.47, 1.47, 1.47], ["As", 1.47, -1.47, -1.47], ["Al", -0.01, -2.87, -2.88], ["Al", 0.01, -2.87, 2.88], ["Al", 2.88, -2.87, 0.0], ["Al", -2.88, -2.87, 0.0], ["Al", -0.01, 2.88, 2.88], ["Al", 0.0, 2.88, -2.88], ["Al", 2.88, 0.0, 2.88], ["Al", -2.88, 0.01, 2.88], ["Al", -2.88, 0.0, -2.88], ["Al", 2.88, 0.01, -2.88], ["Al", 2.88, 2.88, -0.01], ["Al", -2.88, 2.88, 0.01]]}}}, "notes": {"on all the methods": ["Charges from +1 to −1 were calculated, in a supercell of 48 atoms whose images lie 10.0 Å apart. There, at one mean-value k-point, away from Γ, VASP relaxed 32 defect structures with PBEsol, and then, with r²SCAN, the best at each charge that the defect held. A relaxation stops, often at its first step in the second functional, once it is predicted to gain under 4 meV more in the first or 8 meV in the second (16 after its first step), and that gain is counted. One that runs out of steps may have up to 50 meV left. The size correction (after Kumagai and Oba) uses a static permittivity of 11.2. Of the structures in PBEsol, 20 began from random distortions, at charges of +1, 0 and −1. Where PBEsol left other forms near the best there, the lowest few were relaxed in r²SCAN too. Last, one in PBEsol began from the best structure of a nearby charge. That stage found no clearly lower state that is counted.", "Only the nearest neighbours are listed, so longer bonds may be left out.", "Every value leaves out spin–orbit coupling, which in r²SCAN narrows the host's gap by 0.10 eV (5%).", "The host was relaxed with its symmetry kept. On a coarser k-mesh that both codes took, VASP's gap with the supercell's PAW files differs from our DFT code's in HSE06 by +0.001 eV (+0.0%), and in DD-RSH-CAM by +0.015 eV (+0.7%).", "DD-RSH-CAM's share of exact exchange comes from the electronic permittivity in r²SCAN, and wasn't made self-consistent. Fitted to the screening in the random-phase approximation on r²SCAN's bands, its inverse range is 1.19 Å⁻¹.", "The search can still miss a lower structure. In 91 settled defects of a random sample, twelve further random starting structures at each charge that they held lowered the least energy at some Fermi level by over 0.1 eV in 11, in r²SCAN's first supercell. The median of those falls was 0.4 eV (17% of the gap), and the largest 1.9 eV. Counting unstable charges too, 27 of 424 states fell by over 0.1 eV. This record's values include no such further random structures.", "To scale any error here, 0.1 eV is 4.6% of this crystal's gap in HSE06. The tests and other runs of ours that the methods' notes cite mostly used earlier builds of the programs."], "on r²SCAN": ["Aligned by the mean electrostatic potential, HSE06's valence-band top lies 0.21 eV below r²SCAN's, and its conduction-band bottom 0.07 eV above r²SCAN's, whose gap is 1.87 eV with the supercell's settings. Unless it is said below, a deep level stays put while those edges move, so its depth changes by that edge's shift.", "With r²SCAN, VASP also ran the states that are stable or nearly so in a larger supercell, of 96 atoms whose images lie 14.2 Å apart, but at a charge of 0, a carrier that was held in the first cell didn't stay localised there by our test, which can be too strict. So they all keep the first cell's energies, of which that state's is less sure than usual. In the larger cell the trapped electron spread out. So it isn't settled that the electron traps itself, and its trapped structure may come from the first cell's small size.", "It isn't known whether the defect can turn negative.", "At a charge of +1, it has 4 As at 2.47 Å, where In had 4 As at 2.61 Å. At a charge of 0 the defect has the localised electron. 28% of its orbital is on one Ge, with 46% in all on four As nearby. The Ge's 4 bonds to As, of 2.47 Å, lengthen by 0.08 Å.", "At a charge of −1 it or the atoms near it can rearrange, but the best such structure that was found misses being stable by 0.12 eV where it comes nearest: it has 3 As at 2.50 Å and 3 Al at 3.00 Å, where In had 4 As at 2.61 Å (of which 1 As is now 3.78 Å away), and lies 1.4 Å off the site.", "These energies put the crystal 11 meV per atom above its competing phases of other formulas, which is within the functional's error, so it is taken as level with them, which narrows the chemical potentials' range or fixes them.", "The following capture's numbers are only for information, and aren't settled, since the energy of one of its two charges isn't. At a charge of 0 the defect can capture a hole from the valence-band top, which frees 1.63 eV. The atoms then move, by 2.0 amu^½ Å in mass-weighted distance, and give 0.21 eV to phonons, so the emission peaks at 1.42 eV. Of that relaxation, 0.04 eV is the correction for the cell's size, mostly for the ions' polarisation beyond it. The motion and its forces are only those within the cell. By the forces that set off that motion, the phonons' mean energy is 30 meV, and so the Huang–Rhys factor is 7.0. That makes the band 0.19 eV wide at half its height in the cold, and 0.26 eV at 300 K. The two states' parabolas cross 2.4 eV up, which is the classical barrier to capture without light. Any error in HSE06's gap passes into these energies.", "At a charge of 0 the electron is loosely trapped. In our tests such ones came out up to 1.1 eV deeper than in HSE06, so that charge's energy and levels aren't settled.", "These numbers aren't settled, and are only for information. With the Fermi level at the valence-band top, the formation energy came out at 0.85 eV at a charge of 0. A localised carrier's energy is from an orbital of the distorted cell without it, and moves with its band edge from r²SCAN to HSE06. Counted from the valence-band top, the runs put the level (+1/0) at 1.63 eV.", "With the Fermi level less than 0.78 eV above the valence-band top its energy is below zero, so it would form until it had pushed the Fermi level back.", "The chemical potentials rest on energies at 0 K in r²SCAN, by our DFT code, of the elements, the host and any competing phases, each relaxed within its symmetry and searched for lower magnetic states in small cells. Those phases were picked from lists of known and predicted crystals by earlier calculations and learned potentials' estimates, so one may have been missed. Unmeasured cells that seem to be only the host with a little of the guest weren't counted.", "The formation energy depends only on the difference between the two chemical potentials, and other pairs may give the same."], "on HSE06": ["Our DFT code then relaxed the perfect cell and four of the defect's structures in HSE06, on the same lattice. The perfect cell's atoms moved by up to 0.01 Å, which gained 0.00 eV, and the defect's structures were given the same moves beforehand. The valence-band top and the gap of 2.15 eV are HSE06's by our DFT code for the crystal's own cell, whose atoms were relaxed likewise, but on a k-mesh and with its symmetry kept. That hardly changed the gap.", "At each structure's end our DFT code searched for a lower electronic state, with the net spin free. The atoms were held in that search, so it can miss a state that is lower only once they have moved. For the states that count it found none more than 0.03 eV lower.", "With r²SCAN, VASP also ran the states that are stable or nearly so in a larger supercell, of 96 atoms whose images lie 14.2 Å apart, but at a charge of 0, a carrier that was held in the first cell didn't stay localised there by our test, which can be too strict. So they all keep the first cell's energies, of which that state's is less sure than usual.", "As the Fermi level rises through the gap, the defect's charge goes from +1 to 0, then −1. (+1/0) lies 1.83 eV above the valence-band top and 0.32 eV below the conduction-band bottom. (0/−1) lies 2.06 eV above the valence-band top and 0.09 eV below the conduction-band bottom.", "Counting from the valence-band top, the study from r²SCAN's energies, in the same gap, has (+1/0) at 1.63 eV. That study's energy at a charge of 0 isn't plain r²SCAN's, whose self-interaction tends to spread a carrier. The trapped electron's energy is taken from its orbital, as calculated in the same structure without that carrier. Not all of that study's levels are settled.", "At a charge of +1, it has 4 As at 2.46 Å, where In had 4 As at 2.60 Å. At a charge of 0, with one unpaired electron and 56% of the atoms' spin on one Ge and four As, it has 4 As at 2.54 Å, where In had 4 As at 2.60 Å. At a charge of −1, it has 3 As at 2.49 Å and 3 Al at 3.01 Å, where In had 4 As at 2.60 Å (of which 1 As is now 3.69 Å away), and lies 1.4 Å off the site.", "The defect's own relaxation in HSE06 gained 0.00 eV at +1, 0.01 eV at 0 and 0.02 eV at −1. With self-interaction taken out, the study in r²SCAN traps an electron 0.52 eV from the conduction-band bottom, at a charge of 0. Methods can differ by half an eV or more on such a carrier, even on one structure.", "At a charge of 0 the defect can capture a hole from the valence-band top, which frees 1.83 eV. The atoms then move, by 1.7 amu^½ Å in mass-weighted distance, and give 0.18 eV to phonons, so the emission peaks at 1.65 eV. Of that relaxation, 0.04 eV is the correction for the cell's size, mostly for the ions' polarisation beyond it. The motion and its forces are only those within the cell. By the forces that set off that motion, the phonons' mean energy is 30 meV, and so the Huang–Rhys factor is 6.0. That makes the band 0.18 eV wide at half its height in the cold, and 0.24 eV at 300 K. The two states' parabolas cross 3.7 eV up, which is the classical barrier to capture without light. Any error in HSE06's gap passes into these energies. Stiff modes rule the phonons' mean energy, so the Huang–Rhys factor is a lower bound. This hybrid's light, as it's calculated here, wasn't checked against measurement. In r²SCAN a carrier at a charge of 0 didn't stay localised in the larger supercell. The hybrid wasn't run there, so the first cell's small size may be what holds its own, and this capture's numbers are less sure.", "No starting structure put a second electron into the first one's distortion, so a state with two may lie lower than any here, which would deepen its level or add one.", "The charge 0 is stable by only 0.11 eV, which is within this method's error, so it may not be stable at all. The level (0/−1) lies so near the conduction-band bottom that the charge −1 may not be stable."], "on DD-RSH-CAM": ["Our DFT code then relaxed the perfect cell and four of the defect's structures in DD-RSH-CAM, on the same lattice. The perfect cell's atoms hardly moved. The valence-band top and the gap of 2.26 eV are DD-RSH-CAM's by our DFT code for the crystal's own cell, whose atoms were relaxed likewise, but on a k-mesh and with its symmetry kept. That hardly changed the gap. DD-RSH-CAM's share of exact exchange falls from 100% at short range to 11% at long range, which is the inverse of the crystal's electronic permittivity, and is half way between at 0.4 Å.", "At each structure's end our DFT code searched for a lower electronic state, with the net spin free. The atoms were held in that search, so it can miss a state that is lower only once they have moved. For the states that count it found none more than 0.03 eV lower.", "With r²SCAN, VASP also ran the states that are stable or nearly so in a larger supercell, of 96 atoms whose images lie 14.2 Å apart, but at a charge of 0, a carrier that was held in the first cell didn't stay localised there by our test, which can be too strict. So they all keep the first cell's energies, of which that state's is less sure than usual.", "Counting from the valence-band top, the study from r²SCAN's energies, in HSE06's gap of 2.2 eV, has (+1/0) at 1.63 eV. That puts (+1/0) 0.52 eV below HSE06's conduction-band bottom. That study's energy at a charge of 0 isn't plain r²SCAN's, whose self-interaction tends to spread a carrier. The trapped electron's energy is taken from its orbital, as calculated in the same structure without that carrier. Not all of that study's levels are settled.", "At a charge of +1, it has 4 As at 2.47 Å, where In had 4 As at 2.61 Å. At a charge of 0, with one unpaired electron and 53% of the atoms' spin on one Ge and four As, it has 4 As at 2.53 Å, where In had 4 As at 2.61 Å. At a charge of −1, it has 3 As at 2.49 Å and 3 Al at 3.01 Å, where In had 4 As at 2.61 Å (of which 1 As is now 3.67 Å away), and lies 1.4 Å off the site.", "The defect's own relaxation in DD-RSH-CAM gained 0.00 eV at +1, 0.01 eV at 0 and 0.03 eV at −1. With self-interaction taken out, the study in r²SCAN traps an electron 0.52 eV from the conduction-band bottom, at a charge of 0. Methods can differ by half an eV or more on such a carrier, even on one structure.", "Of that relaxation, 0.04 eV is the correction for the cell's size, mostly for the ions' polarisation beyond it. The motion and its forces are only those within the cell. By the forces that set off that motion, the phonons' mean energy is 32 meV, and so the Huang–Rhys factor is 5.7. That makes the band 0.18 eV wide at half its height in the cold, and 0.24 eV at 300 K. The two states' parabolas cross 4.1 eV up, which is the classical barrier to capture without light. Any error in DD-RSH-CAM's gap passes into these energies. Stiff modes rule the phonons' mean energy, so the Huang–Rhys factor is a lower bound. This hybrid's light, as it's calculated here, wasn't checked against measurement. In r²SCAN a carrier at a charge of 0 didn't stay localised in the larger supercell. The hybrid wasn't run there, so the first cell's small size may be what holds its own, and this capture's numbers are less sure.", "No starting structure put a second electron into the first one's distortion, so a state with two may lie lower than any here, which would deepen its level or add one.", "The charge 0 is stable by only 0.11 eV, which is within this method's error, so it may not be stable at all. The level (0/−1) lies so near the conduction-band bottom that the charge −1 may not be stable."]}, "run_times": ["HSE06 single point, with a search for lower states, in our DFT code, 2 runs (48 atoms): 124 to 128 s each on 8 vCPUs (AMD EPYC, Intel Xeon).", "HSE06 relaxation, with a search for lower states, in our DFT code, 5 runs (48 atoms): 80 to 857 s each on 8 vCPUs (AMD EPYC, Intel Xeon).", "HSE06 band edges of the host in our DFT code, 2 runs (8 atoms): 7 to 12 s each on 16 vCPUs (AMD EPYC).", "HSE06 relaxation of the host's own cell in our DFT code (8 atoms): 13 s on 8 vCPUs (AMD EPYC).", "DD-RSH-CAM single point, with a search for lower states, in our DFT code, 2 runs (48 atoms): 121 to 131 s each on 8 vCPUs (AMD EPYC, Intel Xeon).", "DD-RSH-CAM relaxation, with a search for lower states, in our DFT code, 5 runs (48 atoms): 56 to 1,512 s each on 8 vCPUs (AMD EPYC, Intel Xeon).", "DD-RSH-CAM band edges of the host in our DFT code, 2 runs (8 atoms): 8 to 15 s each on 16 vCPUs (AMD EPYC).", "DD-RSH-CAM relaxation of the host's own cell in our DFT code (8 atoms): 19 s on 8 vCPUs (AMD EPYC).", "HSE06 single point of a reference in our DFT code, 2 runs (1 to 2 atoms): 15 to 16 s each on 8 vCPUs (AMD EPYC).", "r²SCAN single point, with a search for lower states, in our DFT code, 3 runs (48 atoms): 30 to 42 s each on 8 vCPUs (AMD EPYC, Intel Xeon).", "r²SCAN single point of a reference in our DFT code, 2 runs (1 to 2 atoms): 3 to 4 s each on 8 vCPUs (AMD EPYC)."]}